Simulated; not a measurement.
{"formula": "Y3Ir2", "space_group": "I4/mcm", "property": "relaxed structure and formation energy", "method": {"name": "r²SCAN", "program": "our DFT code", "known_error": "On alloys and other crystals with few anions or none in our tests, it missed measured formation enthalpies by 0.05 eV per atom and volumes by 1.5% on average. Its competing phases and elements may have used any of our builds. Put on one zero, their energies agreed within 0.13 meV per atom in nine of ten, but about one magnetic run in fifty ended in another state."}, "notes": ["A learned potential took the relaxation's first steps, and DFT finished it. No distortion of lower symmetry was looked for, except any that an order of spins or orbitals brings, so the crystal may be unstable against one.", "The values with spin–orbit coupling rest on a further run, with no atom moved. All the others leave it out. In our tests on six compounds, our DFT code and VASP differed by 0.01 eV per atom on average in the coupling's effect on the formation energy.", "The hull is built from a list of measured and predicted phases of these elements, in the same method. Most of those were relaxed by a learned potential and then loosely by DFT, which in a few left the potential's cell as it was.", "In our tests the cohesive energies of 22 transition metals missed by 0.4 eV per atom on average, and a compound carries its elements' errors in proportion.", "The states at the Fermi level are averaged over about 0.1 eV.", "A label such as Y1 counts that element's sites, in the structure's order.", "The formation energy is relative to hcp Y (ferromagnetic in r²SCAN, unlike the real metal; the moments lower that metal by about 40 meV per Y atom) and fcc Ir."], "caution": "Some of these results are doubtful; see the notes after them.", "values": {"formation_energy_eV_per_atom": -0.823, "energy_above_hull_meV_per_atom": 22, "cohesive_energy_eV_per_atom": 6.14, "band_gap_eV": 0.0, "states_at_fermi_level_per_eV_per_atom": 0.49, "unenhanced_sommerfeld_coefficient_mJ_per_K2_per_mol_of_atoms": 1.15, "density_g_per_cm3": 9.54, "volume_Å3_per_atom": 22.67, "magnetic_order": "none", "formation_energy_with_spin_orbit_eV_per_atom": -0.8, "band_gap_with_spin_orbit_eV": 0.0, "states_at_fermi_level_with_spin_orbit_per_eV_per_atom": 0.57, "dimensions_of_bonding": 3, "is_polar": false, "nearest_neighbours_Å": {"Y–Ir": 2.71}, "neighbours": {"Y1": "4 Ir at 2.89 Å and 10 Y (2 at 3.45 and 8 at 3.66 Å)", "Y2": "6 Ir (2 at 2.85, 2 at 3.11 and 2 at 3.22 Å) and 5 Y (1 at 3.45 and 4 at 3.58 Å)", "Y3": "4 Ir (2 at 2.71 and 2 at 2.83 Å) and 10 Y (4 at 3.51, 4 at 3.63 and 2 at 3.71 Å)", "Y4": "6 Ir at 2.89 to 3.47 Å and 9 Y at 3.45 to 3.71 Å", "Y5": "6 Ir at 2.76 to 3.41 Å and 8 Y at 3.33 to 3.71 Å", "Ir1": "8 Y at 2.90 Å and 2 Ir at 2.93 Å", "Ir2": "8 Y at 3.03 Å and 2 Ir at 3.36 Å", "Ir3": "8 Y (4 at 2.90 and 4 at 2.95 Å) and 2 Ir at 2.93 and 3.36 Å", "Ir4": "8 Y (2 at 2.83, 4 at 2.89 and 2 at 3.22 Å) and 1 Ir at 3.05 Å", "Ir5": "10 Y at 2.89 to 3.47 Å and 1 Ir at 3.36 Å", "Ir6": "8 Y (6 at 2.71 to 2.91 and 2 at 3.26 Å) and 1 Ir at 3.36 Å"}, "lowest_mixture_of_other_formulas": [{"formula": "Y5Ir3", "space_group": "P4/ncc", "share_of_atoms": 0.533, "formation_energy_eV_per_atom": -0.832, "structure_is_from": "the Materials Project"}, {"formula": "Y4Ir3", "space_group": "R-3m", "share_of_atoms": 0.467, "formation_energy_eV_per_atom": -0.859, "structure_is_from": "Alexandria"}], "energy_above_that_mixture_meV_per_atom": 22}, "measured": ["Measured: band gap 0 eV (a metal, no gap)."], "structure": {"cell": {"a": 11.236, "c": 25.142}, "sites": [["Y", "4b", 0, 0.5, 0.25], ["Y", "8g", 0, 0.5, 0.1129], ["Y", "8h", 0.15, 0.65, 0], ["Y", "32m", 0.075, 0.2041, 0.0716], ["Y", "32m", 0.0798, 0.2107, 0.3061], ["Ir", "4a", 0, 0, 0.25], ["Ir", "4c", 0, 0, 0], ["Ir", "8f", 0, 0, 0.1336], ["Ir", "8h", 0.4039, 0.9039, 0], ["Ir", "16l", 0.1544, 0.6544, 0.311], ["Ir", "16l", 0.1793, 0.6793, 0.1062]], "relaxed_in": "r²SCAN", "before_relaxation": {"source": "a calculated one from the Materials Project", "space_group": "I4/mcm", "cell": {"a": 11.302, "c": 25.279}, "sites": [["Y", "4b", 0, 0.5, 0.25], ["Y", "8g", 0, 0.5, 0.1125], ["Y", "8h", 0.1493, 0.6493, 0], ["Y", "32m", 0.0753, 0.204, 0.0718], ["Y", "32m", 0.0797, 0.211, 0.3061], ["Ir", "4a", 0, 0, 0.25], ["Ir", "4c", 0, 0, 0], ["Ir", "8f", 0, 0, 0.1344], ["Ir", "8h", 0.4035, 0.9035, 0], ["Ir", "16l", 0.154, 0.654, 0.3113], ["Ir", "16l", 0.1794, 0.6794, 0.1062]]}}, "notes_on_the_results": {"notes": ["Another structure of this formula, one built by analogy with a form of La₃Ir₂, in space group R-3, lies 2 meV per atom below the crystal, which counts as a tie, and its volume is about 3% larger.", "The relaxed crystal is itself among the listed phases, one from the Materials Project, and the Materials Project or the COD lists a sample in its space group.", "No lower state came from starting with parallel spins."]}, "run_times": {"relaxation_and_ground_state": ["The learned potential PET-MAD, first guess at the structure, which DFT may not use (70 atoms): 11 s on 4 vCPUs (AMD EPYC).", "Our DFT code, r²SCAN single point, 5 runs (70 atoms): from 32 s (32 k-points, light settings) to 88 s (32 k-points, spin-polarised, light settings) on 16 vCPUs (Intel Xeon), summing to 5.0 min.", "Our DFT code, r²SCAN relaxation (70 atoms, 32 k-points, 5 steps): 86 s on 16 vCPUs (Intel Xeon).", "Our DFT code, r²SCAN single point with band energies (70 atoms, 32 k-points, bands at 40 k-points): 2.9 min on 16 vCPUs (Intel Xeon).", "Our DFT code, r²SCAN single point with density of states (70 atoms, 16 k-points, 128-point k-mesh for the density of states): 5.1 min on 16 vCPUs (Intel Xeon).", "Our DFT code, r²SCAN+SOC single point with density of states (70 atoms, 16 k-points, 128-point k-mesh for the density of states): 6.0 min on 16 vCPUs (Intel Xeon).", "Together these used 5.4 vCPU-hours."]}}